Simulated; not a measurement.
{"step": "CH2CH2OH* → CH2CHOH* + H*", "face": "Co(0001)", "about": "Part of a network of reactions for the thermal atomic layer deposition of Co on itself. The slab was cut from the crystal at rev-vdW-DF2's lattice (a = 2.478, c = 4.003 Å), and is 6.0 Å thick, with its lowest 50% of atoms held. It's a magnet in rev-vdW-DF2, with up to 1.7 μB on an atom, and the learned potentials that proposed its structures take no spin. In rev-vdW-DF2's tests of this slab with Cl, CO and an adatom, a finer k-mesh than the energies' moved an energy of adsorption by up to 0.02 eV (1.2%), a wider cell (where the site was the same) by 0.01 eV (0.7%), and more held layers by 0.02 eV (0.9%), where the percentages are of those energies' mean size. r²SCAN+rVV10 makes the clean slab a stronger magnet than rev-vdW-DF2 does (1.80 μB an atom against 1.67), and can stand apart on it: counted from CH₄ and H₂, it puts a C atom 0.67 eV higher, against at most 0.13 on the pure metals without spin.", "method": "Plane-wave PAW DFT in our DFT code. rev-vdW-DF2 made the structures and vibrations, from starts that learned potentials proposed, and r²SCAN+rVV10, optB88-vdW and RPBE are single points on those structures. optB88-vdW is close kin to rev-vdW-DF2, so their agreement shows little, and RPBE has no dispersion, so it binds large fragments too weakly. A star marks what is adsorbed. Each fragment is alone in its cell on a clean face, where a film that grows is crowded and rough. Energies are electronic, with no zero-point energy unless they say so. The slab is Co64, with its lowest 32 atoms held, in a cell of 0.85 nm² by 22.5 Å, with a dipole correction. Its k-mesh is 2×2 shifted for structures and 3×3 shifted for energies, which are extrapolated from a Gaussian smearing of 0.2 eV. Each energy had a search for lower electronic states. rev-vdW-DF2's also tested for a magnet, and the other methods have spin only where it found one. Wavenumbers are with the slab held still, so by the reduced mass the stretch of a bond to one of its atoms is too low, by up to about half where that atom is much the lighter. Reactants and products are each at their lowest found, and apart, from runs that aren't among those timed here. Atoms count as bonded within 1.22 times the sum of their covalent radii plus 0.1 Å, and hollows of different stacking aren't told apart.", "search": "The learned potential PET-MAD began 18 scans and 40 guesses with the bonds half made, and refined the lowest, which it also tried at 24 other places. Another learned potential climbed from 32 copies of the lowest tops. DFT tried 2 of the lowest paths, and a lower one may exist. Moves between sites and conformers are taken to be faster than the step. One calculator jumped between all these structures, which is the likely cause of any warning on its trajectory's energy.", "known_errors": ["Against 15 barriers of small molecules on Ru, Rh, Ir and NiAl, derived from measurements (three are those of functionals that match molecular beams, one of them RPBE), the mean absolute error was 0.41 eV (46% of the mean size) in rev-vdW-DF2, 0.50 (55%) in r²SCAN+rVV10, 0.35 (39%) in optB88-vdW and 0.16 (18%) in RPBE. On average rev-vdW-DF2 put the 7 from the gas 0.56 eV (77%) too low, the 5 splittings on the surface 0.29 eV (31%) too low and the 3 recombinations 0.28 eV (22%) too high. In rev-vdW-DF2, 29 differences between them of over 0.2 eV (0.87 on average) were 58% off, and 86% had the right sign. So rev-vdW-DF2 missed our pass mark (0.2 eV and 25%, with differences under 50% off and 85% right in sign). RPBE met it. Trends between faces are barely tested. No measured case had a halogen, a precursor or a large ligand, or was on Mo or a silicide.", "A random 162 steps were searched again on PET-MAD alone, about three times as hard and from another seed. In rev-vdW-DF2 its top was over 0.1 eV lower (about 14% of a typical barrier) in 24, and that much higher in 11. Only 10 of the lower ones were converged saddles that lead to the products, and those were at most 0.5 eV lower.", "As a test of the program alone, VASP made r²SCAN+rVV10 single points on the same structures for 1099 steps of smaller fragments without spin. Its barriers differed from our DFT code's by a mean 0.004 eV (0.6% of their mean size), and by at most 0.03."], "outcome": "The top is a saddle that was converged on DFT's forces, with a negative curvature along its mode. DFT relaxations from its two sides gave the structures before and after it. Those could stop at 0.05 eV/Å, so either may be a shelf and no true minimum.", "top_above_the_reactants_eV": {"rev-vdW-DF2": 0.36, "r²SCAN+rVV10": 0.39, "optB88-vdW": 0.49, "RPBE": 0.58, "range": "0.22 eV, 48% of their mean size (0.13 eV without RPBE)"}, "reaction_energy_eV": {"rev-vdW-DF2": -0.39, "r²SCAN+rVV10": -0.35, "optB88-vdW": -0.28, "RPBE": -0.17, "range": "0.22 eV, 74% of their mean size (0.11 eV without RPBE)", "signs": "agree"}, "rates": {"about": "By transition-state theory, at kT/h over the highest in free energy of the top and the two sides, with no tunnelling, diffusion or count of equivalent paths. Where two fragments meet, a constant is per site, and is to be multiplied by both coverages. The adsorbate's atoms vibrate harmonically on a rigid slab, with imaginary modes and those under 50 cm⁻¹ raised to that, which understates the entropy of what is loosely bound.", "°C": [200, 300, 400], "forward": {"rev-vdW-DF2_zero_point_change_to_the_top_eV": -0.17, "rev-vdW-DF2_prefactor_over_the_top_at_300_°C_per_s": "3.0e+12", "log10_rate_constant_per_s": {"rev-vdW-DF2": [10.4, 10.8, 11.1], "r²SCAN+rVV10": [10.1, 10.5, 10.9], "optB88-vdW": [9.0, 9.6, 10.1], "RPBE": [8.1, 8.9, 9.5], "range": [2.3, 1.9, 1.6], "range_without_RPBE": [1.4, 1.2, 1.0]}}, "backward": {"rev-vdW-DF2_zero_point_change_to_the_top_eV": -0.02, "rev-vdW-DF2_prefactor_over_the_top_at_300_°C_per_s": "8.7e+12", "log10_rate_constant_per_s": {"rev-vdW-DF2": [5.1, 6.5, 7.5], "r²SCAN+rVV10": [5.2, 6.6, 7.6], "optB88-vdW": [4.9, 6.3, 7.4], "RPBE": [5.2, 6.6, 7.6], "range": [0.3, 0.3, 0.2], "range_without_RPBE": [0.3, 0.3, 0.2]}}}, "in_rev-vdW-DF2": {"apart": {"CH2CH2OH*": "C to 2 Co; O to 1 Co", "CH2CHOH*": "C to 3 Co; C to 1 Co", "H*": "H to 3 Co"}, "along_the_path": {"before": {"eV_against_the_top_on_the_structures_mesh": -0.37, "parting_C4–H5_Å": 1.1, "bonded": "C to 2 Co; O to 1 Co"}, "top": {"eV_against_the_top_on_the_structures_mesh": 0.0, "parting_C4–H5_Å": 1.44, "bonded": "C to 3 Co; C to 1 Co; H to 1 Co"}, "after": {"eV_against_the_top_on_the_structures_mesh": -0.4, "parting_C4–H5_Å": 2.23, "bonded": "C to 3 Co; H to 1 Co; C to 1 Co; H to 3 Co; O to 1 Co"}}, "at_the_top": {"bonds_to_the_slab_Å": {"C1–Co(s)": [2.1, 2.12, 2.25], "C4–Co(s)": [2.05], "H5–Co(s)": [1.6]}, "own_bonds_Å": {"C1–H2": 1.11, "C1–H3": 1.14, "C1–C4": 1.48, "C4–H6": 1.1, "C4–O7": 1.44, "O7–H8": 0.98}, "bader_charge_e": -0.44, "bader_charges_e": {"C1": -0.33, "H2": 0.04, "H3": 0.01, "C4": 0.34, "H5": -0.07, "H6": 0.06, "O7": -1.05, "H8": 0.56}, "work_function_eV": {"clean": 5.21, "with_it": 4.1}, "d_band_centre_of_the_bonded_atoms_when_clean_eV": -1.39, "moment_of_the_cell_μB": {"clean": 106.89, "with_it": 105.71}, "largest_move_of_a_slab_atom_Å": 0.14, "wavenumbers_cm-1": "840i 118 127 214 227 349 370 500 554 653 713 866 1031 1037 1043 1119 1212 1261 1302 1671 2482 2855 2980 3551", "structure_Å": "C1 0.00 0.00 1.65; H2 0.82 0.57 2.15; H3 0.20 -1.11 1.86; C4 -1.36 0.37 2.12; H5 -2.18 1.25 1.33; H6 -1.42 1.03 3.00; O7 -2.27 -0.74 2.24; H8 -1.82 -1.48 2.70; Co(s) 0.10 -1.33 0.02; Co(s) -1.18 0.85 0.14; Co(s) 1.30 0.84 0.02"}}, "run_times": ["a search for a fragment's poses with the learned potential PET-MAD (72 atoms): 493 s on 16 vCPUs (AMD EPYC).", "a search for a step's saddles with the learned potential PET-MAD (72 atoms): 959 s on 16 vCPUs (AMD EPYC).", "rev-vdW-DF2 search for a saddle and its ends in our DFT code, with the learned potential PET-MAD choosing the steps (72 atoms): 2,158 s on 16 vCPUs (AMD EPYC).", "rev-vdW-DF2 relaxation of a slab in our DFT code (64 atoms): 82 s on 16 vCPUs (Intel Xeon).", "rev-vdW-DF2 single point on a slab in our DFT code, with a search for lower electronic states, 3 runs (64 to 72 atoms): 138 to 294 s each on 16 vCPUs (AMD EPYC, Intel Xeon).", "r²SCAN+rVV10 single point on a slab in our DFT code, with a search for lower electronic states, 2 runs (64 to 72 atoms): 241 to 293 s each on 16 vCPUs (AMD EPYC).", "optB88-vdW single point on a slab in our DFT code, with a search for lower electronic states, 2 runs (64 to 72 atoms): 176 to 277 s each on 16 vCPUs (AMD EPYC, Intel Xeon).", "RPBE single point on a slab in our DFT code, with a search for lower electronic states, 2 runs (64 to 72 atoms): 124 to 146 s each on 16 vCPUs (AMD EPYC).", "searches for saddles and their ends with a learned potential, and not DFT (72 atoms): 19 s on one shared H100.", "rev-vdW-DF2 force constants of an adsorbate by finite differences in our DFT code, 2 runs (72 atoms): 471 to 749 s each on 16 vCPUs (AMD EPYC, Intel Xeon)."]}